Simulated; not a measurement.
{"formula": "RhCu6Zn", "space_group": "P-6m2", "property": "plasma frequency and Fermi velocity", "method": {"name": "r²SCAN", "program": "The DFT code and BoltzTraP2 26.3.1", "known_error": "In our tests on 28 metals, its plasma frequencies missed the measured ones by 13% in the median and were mostly too high, most of all in the magnets Fe and FeSn, at 1.7 and 2.6 times the measured."}, "notes": ["BoltzTraP2 interpolated the bands from 444 irreducible k-points. The sums over the Fermi surface are at 300 K, without spin–orbit coupling. The plasma frequency is Drude's, unscreened. All electrons are taken to have one mean free path λ, which isn't calculated. Correlations that make electrons heavier are left out."], "structure": {"cell": {"a": 5.152, "c": 4.191}, "sites": [["Rh", "1a", 0, 0, 0], ["Cu", "3j", 0.502, 0.498, 0], ["Cu", "3k", 0.8319, 0.1681, 0.5], ["Zn", "1d", "1/3", "2/3", 0.5]], "relaxed_in": "r²SCAN", "starting_structure": "a calculated one from the Alexandria database"}, "values": {"plasma_frequency_eV": 4.38, "rms_fermi_velocity_1e5_m_per_s": 4.67, "resistivity_times_mean_free_path_1e-16_ohm_m2": 12.8, "lowest_plasma_frequency_eV": 3.86, "highest_plasma_frequency_eV": 5.28, "resistivity_times_mean_free_path_along_best_axis_1e-16_ohm_m2": 9.53, "resistivity_times_mean_free_path_along_worst_axis_1e-16_ohm_m2": 15.5}, "ground_state": {"method": "r²SCAN", "program": "dft", "energy_above_hull_meV_per_atom": 87, "magnetic_order": "none"}, "notes_on_the_results": {"notes": ["The plasma frequency is 3.86 eV in the ab plane and 5.28 along c, with a root mean square of 4.38. On their own k-mesh, these sums have 0.41 states per eV and atom at the Fermi level.", "The resistivity times λ is 15.5 × 10⁻¹⁶ Ω m² in the ab plane and 9.53 along c, with a harmonic mean of 12.8."]}, "run_times": {"this_property": ["r²SCAN single point with band energies, 2 runs (8 atoms, 640 k-points): 21 s (bands at 72 k-points) and 35 s (bands at 189 k-points) on 4 vCPUs.", "r²SCAN single point with band energies, 3 runs (8 atoms, 640 k-points): from 16 s (bands at 320 k-points) to 19 s (bands at 444 k-points) on 16 vCPUs (AMD EPYC), summing to 53 s.", "BoltzTraP2, band interpolation and Boltzmann transport, 3 runs (8 atoms, 6 bands): from 7 s (72 irreducible k-points) to 9 s (444 irreducible k-points) on 4 vCPUs (Intel Xeon), summing to 24 s.", "Together these used 19 vCPU-minutes."]}}